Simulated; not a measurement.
{"formula": "SnF2", "space_group": "P2_12_12_1", "property": "band gap under pressure", "method": {"name": "r²SCAN, from cells of slightly less and more volume with the shape and atoms relaxed, at 0 K", "program": "dft", "known_error": "In our tests of r²SCAN on nine mostly stiff crystals without moments, the gap's dE/d ln V was on average 1.0 eV from the measured one and its dE/dP 7 meV per GPa, though a soft crystal's error per GPa can be many times that."}, "notes": ["The slopes leave out spin–orbit coupling, which can change them.", "The remaining notes are on the crystal's structure and ground state.", "A real form can lie above another if it is made at high pressure or temperature. DFT can also misrank two forms, as r²SCAN puts rutile above anatase, and hcp Co above bcc.", "The gap of a halide in r²SCAN is typically 25 to 35% too narrow, by our tests."], "caution": "Some of these results are doubtful; see the notes after them.", "structure": {"cell": {"a": 4.943, "b": 5.164, "c": 8.584}, "sites": [["Sn", "4a", 0.2446, -0.0005, 0.3773], ["F", "4a", 0.0437, 0.6252, 0.4698], ["F", "4a", 0.1039, 0.2637, 0.7159]], "relaxed_in": "r²SCAN", "starting_structure": "a calculated one from the Materials Project"}, "values": {"gap_slope_with_pressure_meV_per_GPa": -4.9, "gap_slope_with_log_volume_eV": 0.06, "least_direct_gap_slope_with_log_volume_eV": 0.02, "hydrostatic_bulk_modulus_GPa": 11.5}, "measured": ["Measured on SnF2 (monoclinic, C2/c): bulk modulus 17.19 GPa (single crystal, 293 K, adiabatic, Hill average of single-crystal constants, ultrasonic pulse)."], "ground_state": {"method": "r²SCAN", "program": "dft", "energy_above_hull_meV_per_atom": 8, "band_gap_eV": 3.66, "band_gap_with_spin_orbit_eV": 3.64, "magnetic_order": "none"}, "notes_on_the_results": {"notes": ["With 2% less and more volume (steps of 0.02 in ln V), and the shape and atoms relaxed, the pressure changes by +0.24 and −0.22 GPa, which is a bulk modulus of 11.5 GPa. Each 1% of volume changes a by 0.93%, b by −0.39% and c by 0.46%.", "The r²SCAN gap changes by +3 meV when squeezed and by +5 meV when stretched, so dE/d ln V is 0.06 eV and dE/dP is −4.9 meV per GPa. The two sides differ, so that slope is rough.", "The least direct gap changes by +1 meV when squeezed and by +2 meV when stretched, so its dE/d ln V is 0.02 eV and its dE/dP is −1.4 meV per GPa. The two sides differ, so that slope is rough.", "A slope of under 1 eV in the volume is within the method's error, so even its sign is unsure.", "The remaining notes are on the crystal's structure and ground state.", "The crystal lies 8 meV per atom above another structure of this formula, one from our own calculations in space group Pbcn."]}, "run_times": {"this_property": ["r²SCAN relaxation in a fixed cell, 8 runs (12 atoms, 180 k-points): from 9 s (1 step) to 23 s (6 steps) on 16 vCPUs (AMD EPYC), summing to 2.0 min.", "r²SCAN single point with band energies, 3 runs (12 atoms, 48 k-points, bands at 56 k-points): 23 to 24 s each on 4 vCPUs (AMD EPYC), summing to 70 s.", "Together these used 36 vCPU-minutes."]}}